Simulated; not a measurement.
{"formula": "CuSb2", "space_group": "Pnnm", "property": "plasma frequency and Fermi velocity", "method": {"name": "r²SCAN", "program": "The DFT code and BoltzTraP2 26.3.1", "known_error": "In our tests on 28 metals, its plasma frequencies missed the measured ones by 13% in the median and were mostly too high, most of all in the magnets Fe and FeSn, at 1.7 and 2.6 times the measured."}, "notes": ["BoltzTraP2 interpolated the bands from 1683 irreducible k-points. The sums over the Fermi surface are at 300 K, without spin–orbit coupling. The plasma frequency is Drude's, unscreened. All electrons are taken to have one mean free path λ, which isn't calculated. Correlations that make electrons heavier are left out."], "values": {"plasma_frequency_eV": 6.18, "rms_fermi_velocity_1e5_m_per_s": 8.8, "resistivity_times_mean_free_path_1e-16_ohm_m2": 11.8, "lowest_plasma_frequency_eV": 5.66, "highest_plasma_frequency_eV": 6.72, "resistivity_times_mean_free_path_along_best_axis_1e-16_ohm_m2": 9.98, "resistivity_times_mean_free_path_along_worst_axis_1e-16_ohm_m2": 13.9}, "structure": {"cell": {"a": 5.275, "b": 6.493, "c": 4.047}, "sites": [["Cu", "2a", 0, 0, 0], ["Sb", "4g", 0.2189, 0.3631, 0]], "relaxed_in": "r²SCAN", "starting_structure": "a calculated one from the Alexandria database"}, "ground_state": {"method": "r²SCAN", "program": "dft", "energy_above_hull_meV_per_atom": 88, "magnetic_order": "none"}, "notes_on_the_results": {"notes": ["The plasma frequency is 6.72 eV along b, 6.11 along a and 5.66 along c, with a root mean square of 6.18. On their own k-mesh, these sums have 0.44 states per eV and atom at the Fermi level.", "The resistivity times λ is 9.98 × 10⁻¹⁶ Ω m² along b, 12.3 along a and 13.9 along c, with a harmonic mean of 11.8."]}, "run_times": {"this_property": ["r²SCAN single point with band energies (6 atoms, 320 k-points, bands at 96 k-points): 15 s on 4 vCPUs (Intel Xeon).", "r²SCAN single point with band energies, 6 runs (6 atoms, 320 k-points): from 6 s (bands at 320 k-points) to 16 s (bands at 618 k-points) on 16 vCPUs, summing to 57 s.", "BoltzTraP2, band interpolation and Boltzmann transport, 4 runs (6 atoms, 6 bands): from 14 s (260 irreducible k-points) to 24 s (1,683 irreducible k-points) on 4 vCPUs (Intel Xeon), summing to 69 s.", "Together these used 21 vCPU-minutes."]}}